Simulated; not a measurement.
{"formula": "CaGa2O4", "space_group": "Ama2", "property": "second-order optical susceptibility", "method": {"name": "r²SCAN perturbation theory to third order, for the electrons at low frequency with the ions held", "program": "The DFT code, with our own scripts for the figures over directions", "known_error": "In our tests on 17 crystals with gaps over 1.5 eV in r²SCAN, a main entry was typically 15% from the one measured with infrared light and at worst 3 times it, in NaNO₂, and small entries were far rougher."}, "notes": ["The response has local fields but no excitons, and keeps r²SCAN's own gap, which is about 3.3 eV on its k-mesh, though a mesh can miss the band edges.", "d is half of χ⁽²⁾, in Voigt's notation with x, y and z along a, b and c. Symmetry, and Kleinman's at low frequency, gives the entries that aren't listed, and all change sign in the inverted crystal.", "A powder's d is Kurtz and Perry's root mean square over orientations, which ignores phase matching. The largest d is a size, without its sign.", "Miller's ratio is the powder's d over the cube of the mean linear susceptibility.", "The remaining notes are on the crystal's structure and ground state.", "The gap in r²SCAN is typically 20 to 30% too narrow, by our tests."], "caution": "Some of these results are doubtful; see the notes after them.", "values": {"powder_d_pm_per_V": 0.71, "largest_d_with_pump_and_harmonic_polarised_alike_pm_per_V": 1.48, "light_polarised_for_that_d": "along c", "d_pm_per_V": {"d33": 1.48, "d32": -0.7, "d31": -0.43}, "refractive_indices_for_light_polarised": {"along a": 1.772, "along b": 1.778, "along c": 1.814}, "miller_ratio_pm_per_V": 0.067}, "measured": ["Measured on Ca(GaO2)2 (phase not stated): refractive index 1.778 (at 589 nm, greatest principal value).", "Measured on Ca(GaO2)2 (phase not stated): refractive index 1.751 (at 589 nm, least principal value)."], "structure": {"cell": {"a": 8.401, "b": 8.631, "c": 5.279}, "sites": [["Ca", "4b", 0.25, 0.0184, 0], ["Ga", "8c", 0.0525, 0.1807, 0.4501], ["O", "4a", 0, 0, 0.2836], ["O", "4b", 0.25, 0.2362, 0.323], ["O", "8c", 0.0662, 0.1675, 0.7941]], "relaxed_in": "r²SCAN", "starting_structure": "a calculated one from the Open Quantum Materials Database"}, "ground_state": {"method": "r²SCAN", "program": "dft", "energy_above_hull_meV_per_atom": 53, "magnetic_order": "none"}, "notes_on_the_results": {"notes": ["A vibration at Γ is imaginary, at 52i cm⁻¹, so in r²SCAN the crystal would distort, unless zero-point motion or heat holds it. The values are for the structure as it stands.", "The remaining notes are on the crystal's structure and ground state.", "The crystal lies 53 meV per atom above another structure of this formula, a measured one (COD 2002270) in space group Pna2_1."]}, "run_times": {"this_property": ["r²SCAN DFPT Raman tensors and χ⁽²⁾ with their ground state (14 atoms, 18 k-points, 75-point k-mesh for the density and further k-points of its own for the field's response): 51 s on 16 vCPUs (Intel Xeon)."]}}